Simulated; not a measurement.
{"formula": "Ba2CuAu3Bi4", "space_group": "P-4m2", "property": "electric field gradients and quadrupole couplings", "method": {"name": "r²SCAN+rVV10", "program": "dft", "known_error": "These runs use's own PAW data, which differ from the ground state's."}, "notes": ["Spin–orbit coupling is left out, which can move the gradients at and beside Au and Bi. In our tests it moved some heavy elements' by next to nothing, and Bi's in Bi₂Se₃ by over half."], "values": {"sites": {"Ba": {"Vzz_1e21_V_per_m2": 1.86, "asymmetry": 0.23, "isotope": "137Ba", "quadrupole_coupling_size_MHz": 10.6, "highest_NQR_line_MHz": 5.36}, "Cu": {"Vzz_1e21_V_per_m2": -0.78, "asymmetry": 0.0, "isotope": "63Cu", "quadrupole_coupling_size_MHz": 4.15, "highest_NQR_line_MHz": 2.08}, "Au1": {"Vzz_1e21_V_per_m2": -4.28, "asymmetry": 0.0, "isotope": "197Au", "quadrupole_coupling_size_MHz": 56.6, "highest_NQR_line_MHz": 28.3}, "Au2": {"Vzz_1e21_V_per_m2": -8.49, "asymmetry": 0.02, "isotope": "197Au", "quadrupole_coupling_size_MHz": 112, "highest_NQR_line_MHz": 56.1}, "Bi1": {"Vzz_1e21_V_per_m2": -48.5, "asymmetry": 0.0, "Vzz_axis": "along c", "isotope": "209Bi", "quadrupole_coupling_size_MHz": 495, "highest_NQR_line_MHz": 82.5}, "Bi2": {"Vzz_1e21_V_per_m2": -48.0, "asymmetry": 0.0, "Vzz_axis": "along c", "isotope": "209Bi", "quadrupole_coupling_size_MHz": 490, "highest_NQR_line_MHz": 81.6}, "Bi3": {"Vzz_1e21_V_per_m2": -20.5, "asymmetry": 0.29, "Vzz_axis": "at right angles to c", "isotope": "209Bi", "quadrupole_coupling_size_MHz": 209, "highest_NQR_line_MHz": 34.6}}}, "structure": {"cell": {"a": 4.915, "c": 11.524}, "sites": [["Ba", "2g", 0, 0.5, 0.2365], ["Cu", "1a", 0, 0, 0], ["Au", "1b", 0.5, 0.5, 0], ["Au", "2g", 0, 0.5, 0.6384], ["Bi", "1c", 0.5, 0.5, 0.5], ["Bi", "1d", 0, 0, 0.5], ["Bi", "2g", 0, 0.5, 0.8789]], "relaxed_in": "r²SCAN+rVV10", "starting_structure": "a calculated one from the Alexandria database"}, "ground_state": {"method": "r²SCAN+rVV10", "program": "dft", "energy_above_hull_meV_per_atom": 54, "magnetic_order": "none"}, "notes_on_the_results": {"notes": ["The gradients are for atoms at rest. Vzz is the tensor's principal value of largest size. A coupling is the size of eQVzz/h, for the isotope's tabulated quadrupole moment Q (Stone, IAEA, INDC(NDS)-0833, 2021, and for Bi arXiv:2503.19488). A site's number counts its element's sites in the structure's order.", "By Löwdin's projections in the DFT code, Bi1's p orbital along the axis of Vzz holds 1.31 electrons, and the two across it 1.05 each on average; Bi2's p orbital along the axis of Vzz holds 1.31 electrons, and the two across it 1.05 each on average; Bi3's p orbital along the axis of Vzz holds 1.31 electrons, and the two across it 1.22 each on average. These counts move charge from anions to cations, so they compare only between sites with like neighbours, and to about 0.03 electron. In our tests such counts followed large changes of a gradient, but not always those of about 10%.", "The gradient at Au1 and Au2 is less sure than the known error says. Those of linear gold(I) were 11 to 38% too small, and those of square-planar gold(III) up to 1.9 mm/s off, most of all where the measured one is near zero.", "At Ba, Cu, Au1 and Au2, a coarser mesh of k-points may change the gradient by up to a quarter, or by 0.04 × 10²¹ V/m² where it is small."]}, "run_times": {"this_property": ["r²SCAN+rVV10 single point with electric field gradients (10 atoms, 1,440 k-points): 1.9 min on 4 vCPUs (Intel Xeon).", "r²SCAN+rVV10 single point with electric field gradients on a coarser k-mesh as a check (10 atoms, 648 k-points): 96 s on 4 vCPUs (Intel Xeon).", "r²SCAN+rVV10 single point (10 atoms, 294 k-points): 56 s on 4 vCPUs (AMD EPYC).", "Together these used 18 vCPU-minutes."]}}